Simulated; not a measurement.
{"formula": "Cs3Ce2PuTe6", "space_group": "C2/m", "property": "relaxed structure and formation energy", "method": {"name": "r²SCAN+rVV10", "program": "dft", "known_error": "On compounds of Pa to Cm in our tests, with or without rVV10, it missed over 50 measured formation enthalpies by 0.07 to 0.08 eV per atom and 147 volumes by 2.2% on average."}, "notes": ["A learned potential took the relaxation's first steps, and DFT finished it. No distortion of lower symmetry was looked for, except any that an order of spins or orbitals brings, so the crystal may be unstable against one.", "The values with spin–orbit coupling rest on a further run, with no atom moved and the spins started along c. All the others leave it out. With Pa to Cm we haven't tested the coupling's effect on the formation energy against measurement, and it can differ much between functionals and between programs.", "The hull is built from a list of measured and predicted phases of these elements, in the same method. Most of those were relaxed by a learned potential and then loosely by DFT, which in a few left the potential's cell as it was.", "In our tests the cohesive energies of Th to Cm missed by up to 1 eV per atom.", "The density takes Pu's mass number as 244.", "A label such as Cs1 counts that element's sites, in the structure's order.", "The formation energy is relative to bcc Cs, fcc Ce, distorted δ-Pu (not its usual form, antiferromagnetic in r²SCAN+rVV10, unlike the real metal) and trigonal Te.", "Our list of phases has no other structure of this formula, so none was compared.", "r²SCAN leaves the 4f electron of trivalent Ce at the Fermi level, which can make an insulator a metal. A partly filled 4f shell has several states in r²SCAN, and a calculation can end in one that is up to 0.1 eV per atom above the lowest.", "A partly filled 5f shell has several states in r²SCAN, and a calculation can end in one that is up to 0.1 eV per atom above the lowest, with another gap and another ranking of the magnetic orders.", "The moments on plutonium are the spins alone, without the orbital moment, which opposes the spin and is usually as large or larger. The real moments on plutonium, and their order, may be quite different, or they may vanish. With five 5f electrons plutonium's real moment is about 1 μB at most, and with six it is zero, so a larger spin here doesn't mean a larger real moment.", "Plutonium has no stable isotope, so this crystal is radioactive.", "Beside the open 4f shell of trivalent Ce, Eu or Yb, the gap in r²SCAN+rVV10 usually opens at the 4f levels, and was 4 to 8 times too narrow in our tests on five oxides.", "r²SCAN+rVV10 can choose the wrong magnetic order, or give one to a crystal that really has none.", "The moment on Ce is the spin alone, without the orbital moment, which opposes the spin and is usually larger."], "caution": "Some of these results are doubtful; see the notes after them.", "values": {"formation_energy_eV_per_atom": -1.609, "energy_above_hull_meV_per_atom": 0, "cohesive_energy_eV_per_atom": 4.09, "band_gap_eV": 0.47, "gap_is_direct": true, "least_direct_gap_eV": 0.47, "density_g_per_cm3": 5.61, "volume_Å3_per_atom": 41.68, "magnetic_order": "ferromagnetic", "kind_of_order_is_decided_in_this_method": false, "net_moment_μB_per_formula_unit": 7.0, "formation_energy_with_spin_orbit_eV_per_atom": -1.595, "band_gap_with_spin_orbit_eV": 0.54, "dimensions_of_bonding": 3, "is_polar": false, "nearest_neighbours_Å": {"Pu–Te": 3.17, "Ce–Te": 3.21, "Cs–Te": 3.8}, "neighbours": {"Cs1": "6 Te (4 at 3.80 and 2 at 3.83 Å) [CsTe₆ octahedron, angles 75 to 105°]", "Cs2": "6 Te (2 at 3.80, 2 at 3.81 and 2 at 3.82 Å) [CsTe₆ octahedron, angles 75 to 105°]", "Ce": "6 Te (2 at 3.21 and 4 at 3.22 Å) [CeTe₆ octahedron, angles 85 to 94°]", "Pu": "6 Te (4 at 3.17 and 2 at 3.18 Å) [PuTe₆ octahedron, angles 87 to 93°]", "Te1": "1 Pu at 3.18 Å, 2 Ce at 3.21 Å and 3 Cs (2 at 3.81 and 1 at 3.83 Å)", "Te2": "1 Pu at 3.17 Å, 2 Ce at 3.22 Å and 3 Cs (2 at 3.80 and 1 at 3.82 Å)"}, "lowest_mixture_of_other_formulas": [{"formula": "CsCeTe2", "space_group": "R-3m", "share_of_atoms": 0.667, "formation_energy_eV_per_atom": -1.679, "structure_is_by_analogy": true}, {"formula": "CsPuTe2", "space_group": "P6_3/mmc", "share_of_atoms": 0.333, "formation_energy_eV_per_atom": -1.468, "structure_is_from": "Alexandria"}], "energy_above_that_mixture_meV_per_atom": 0}, "structure": {"cell": {"a": 8.1, "b": 13.986, "c": 9.234, "beta": 106.99}, "sites": [["Cs", "2a", 0, 0, 0], ["Cs", "4g", 0, 0.3316, 0], ["Ce", "4h", 0, 0.1664, 0.5], ["Pu", "2d", 0, 0.5, 0.5], ["Te", "4i", 0.2358, 0, 0.6963], ["Te", "8j", 0.2299, 0.3354, 0.6951]], "relaxed_in": "r²SCAN+rVV10", "before_relaxation": {"source": "a calculated one from the Alexandria database", "space_group": "C2/m", "cell": {"a": 8.147, "b": 14.112, "c": 9.293, "beta": 106.99}, "sites": [["Cs", "2a", 0, 0, 0], ["Cs", "4g", 0, 0.3334, 0], ["Ce", "4h", 0, 0.1667, 0.5], ["Pu", "2d", 0, 0.5, 0.5], ["Te", "4i", 0.2296, 0, 0.692], ["Te", "8j", 0.2312, 0.3328, 0.692]]}}, "notes_on_the_results": {"notes": ["Through its 6 Te, Ce shares edges with 3 Ce and 3 Pu. Through its 6 Te, Pu shares edges with 6 Ce. That count leaves out Cs.", "The magnetic order is undecided, since the lowest states are too close to rank with confidence.", "The magnetic order is in doubt, since the runs that ranked the orders may have filled the orbitals differently.", "The band gap is direct, at a point near k = (0, 0.59, 0). Both edges of the gap belong to the majority spin. The valence bands are as high at the zone-boundary point k = (0, 0, 0.5), to within 0.01 eV. Here k is in the reciprocal axes of the conventional cell.", "Spin–orbit coupling changes the gap by at most a third, and on average narrows the direct gaps by under a third of the least one, so the bands are taken not to be inverted by it."]}, "run_times": {"relaxation_and_ground_state": ["The learned potential PET-OMat, first guess at the structure, which DFT may not use (12 atoms): 9 s on 4 vCPUs (AMD EPYC).", "r²SCAN+rVV10 single point, 2 runs (12 atoms): 2.1 min (45 k-points, light settings) and 5.3 min (3×3×3 k-mesh, spin-polarised) on 4 vCPUs (Intel Xeon).", "r²SCAN+rVV10 single point, 31 runs (spin-polarised): from 57 s (24 atoms, 20 k-points, light settings) to 31 min (24 atoms, 30 k-points, light settings) on 16 vCPUs, summing to 4.2 h.", "r²SCAN+rVV10 single point, 3 runs (spin-polarised): from 22 min to 1.8 h (both of those: 24 atoms, 48 k-points) on 32 vCPUs (Intel Xeon), summing to 3.7 h.", "r²SCAN+rVV10 relaxation, with its SCF unconverged, 5 runs (spin-polarised): from 2.2 min (12 atoms, 96 k-points) to 18 min (24 atoms, 48 k-points, 2 steps) on 16 vCPUs, summing to 39 min.", "r²SCAN+rVV10 relaxation, 6 runs (spin-polarised): from 3.4 min (12 atoms, 100 k-points, 4 steps) to 29 min (24 atoms, 48 k-points, 2 steps) on 16 vCPUs, summing to 86 min.", "r²SCAN+rVV10 relaxation, 6 runs (spin-polarised): from 12 min (12 atoms, 96 k-points, 4 steps) to 2.9 h (24 atoms, 48 k-points, 4 steps) on 32 vCPUs (Intel Xeon), summing to 6.9 h.", "r²SCAN+rVV10 single point, stopped by an error (24 atoms, 32 k-points, spin-polarised, light settings): 5.5 min on 16 vCPUs (Intel Xeon).", "r²SCAN+rVV10 single point, with its SCF unconverged, 2 runs (spin-polarised, light settings): 9.1 min (24 atoms, 20 k-points) and 23 min (48 atoms, 16 k-points) on 16 vCPUs (Intel Xeon).", "r²SCAN+rVV10 relaxation, stopped by an error (12 atoms, 45 k-points, spin-polarised): 4.2 min on 16 vCPUs (Intel Xeon).", "r²SCAN+rVV10 single point with band energies, 3 runs (12 atoms, spin-polarised): from 1.9 min (100 k-points, bands at 58 k-points) to 4.7 min (100 k-points, bands at 99 k-points) on 16 vCPUs, summing to 10 min.", "r²SCAN+rVV10+SOC single point with band energies, 2 runs (12 atoms, 3×3×3 k-mesh): 11 min (bands at 16 k-points) and 39 min (with a search for the band edges over many further k-points) on 16 vCPUs (Intel Xeon).", "Together these used 468 vCPU-hours."]}}